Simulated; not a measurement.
{"formula": "La2Ni4GaAl", "space_group": "P-3m1", "property": "Bader charges", "method": {"name": "r²SCAN, with Bader's analysis of the density", "program": "our DFT code", "known_error": "In our tests on over 100 crystals, our DFT code's and VASP's mean charges of an element differed by 0.01 e in the median, and by about 0.3 e at most, in perchlorates, where our DFT code's match a calculation with all the electrons."}, "notes": ["Sites are numbered by element in the order of the structure's list, and are given only where an element's atoms differ by 0.05 e or more.", "A Bader charge is not an oxidation state: in a salt it's usually smaller, and in an alloy it also counts how the atoms share the space.", "Our own script averages the atoms' charges, and gives any maximum of the density on a bond between two like atoms of a non-metal or metalloid to those atoms.", "Electrons between the atoms, as in an electride, count as an atom's unless the density has a maximum there."], "values": {"mean_charges_e": {"La": 1.39, "Ni": -1.0, "Ga": -0.15, "Al": 1.35}, "charges_of_unlike_sites_e": {"Ni1": -1.39, "Ni2": -0.6}, "mean_basin_volumes_Å3": {"La": 23.0, "Ni": 18.0, "Ga": 17.8, "Al": 10.8}}, "structure": {"cell": {"a": 4.19, "c": 9.654}, "sites": [["La", "2d", "1/3", "2/3", 0.2508], ["Ni", "2d", "1/3", "2/3", 0.5441], ["Ni", "2d", "1/3", "2/3", 0.9608], ["Ga", "1a", 0, 0, 0], ["Al", "1b", 0, 0, 0.5]], "relaxed_in": "r²SCAN", "starting_structure": "a calculated one from the Open Quantum Materials Database"}, "ground_state": {"method": "r²SCAN", "program": "our DFT code", "energy_above_hull_meV_per_atom": 15, "magnetic_order": "none"}, "run_times": {"this_property": ["Our DFT code, r²SCAN single point with Bader charges (8 atoms, 576 k-points): 26 s on 4 vCPUs (AMD EPYC)."]}}